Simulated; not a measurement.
{"material": "amorphous SiO₂/largely crystalline HfO₂ with an oxide layer of 50% Dy and 50% Gd", "family": "dipole layers between amorphous silica and largely crystalline hafnia", "design": {"dopant": "Dy", "codopant": "Gd", "share": 50}, "added_cations_1e14_per_cm2": {"Dy": 3.63, "Gd": 3.63}, "method": "Learned potentials made this structure. NEP89 quenched the two films, and PET-MAD relaxed them, and then, with every mass set to 25 u, melted the middle of the stack at 5000 K, held it at 3200 K for 4.5 ps, cooled it to 1400 K in 9 ps and then to 100 K, and relaxed it. r²SCAN in VASP at 420 eV (PAW, Γ point, dipole correction) then relaxed it for up to 12 steps, towards 0.12 eV/Å. Atoms tagged 0 stayed where the potentials put them, and those tagged 2 moved as one body. A threshold shift is the vacuum step of a blank, which is the same stack with a layer of HfO₂, less this stack's. The learned potential is poor for open 4f shells, so it melted Y in place of Dy, and only the DFT relaxation tells the two apart. There Dy is trivalent, with its 4f electrons held in the core, so their levels are left out of the gap. The learned potential is poor for open 4f shells, so it melted Y in place of Gd, and only the DFT relaxation tells the two apart. There Gd is trivalent, with its 4f electrons held in the core, so their levels are left out of the gap. Our DFT code has no PAW file of Eu, Gd or Yb with 4f in the core, so VASP calculated these cells. The undoped ones are our DFT code's.", "check_against_measurements": "This method missed its check: for six elements, differences between mean shifts were 0.32 V off, where 0.25 was allowed and predicting no change gives 0.44. That supports a large change's direction, and not its size. The other quantities are unchecked. Measured with Dy alone, in other stacks: about −0.25 V from a 1 nm cap, of which an unknown share reached the interface (Van Elshocht et al., Journal of Vacuum Science and Technology B 27, 209, 2009). Measured with Gd alone, in other stacks: about −0.35 V from a cap of unknown dose, though +0.11 V without the gate's silicon overlayer (Caraveo-Frescas et al., Applied Physics Letters, 2012).", "limits": "There is no silicon channel, gate metal or fixed charge, and the layer was put at the interface by hand. The potentials have no explicit long-range electrostatics. PET-MAD's energies favour large dipoles more than r²SCAN's do, so it probably exaggerates differences between layers. The slab's free faces can set its gap. The melt's height is fixed by an assumed volume for each oxide, which the added thickness mostly repeats.", "note": "This is one small glass. Its step scatters from glass to glass by 0.6 to 1.2 V, depending on the layer, so only the mean of many is a prediction. A state's shares are of its weight inside VASP's PAW spheres, and another division would give other shares.", "caution": "Some of these results are doubtful; see the notes after them.", "zero_of_the_shifts": "The blank only adds HfO₂ to HfO₂, which should shift nothing, yet its vacuum step lies 0.26 ± 0.05 V from that of the stack with no layer, for an unknown cause. So the zero of these shifts is unsure by about that much, and those from the blank were mostly more negative than the measured ones.", "threshold_shift_of_all_cells_V": {"mean": -0.397, "standard_error": 0.07, "cells": 128, "mean_from_the_stack_with_no_layer": -0.133}, "r2SCAN": {"vacuum_step_hafnia_less_silica_eV": -2.101, "slab_gap_eV": 3.763, "highest_filled_state_shares": {"O": 0.85, "Si": 0.0, "Hf": 0.12, "Gd": 0.03, "Dy": 0.0}, "lowest_empty_state_shares": {"O": 0.14, "Si": 0.0, "Hf": 0.86, "Gd": 0.0, "Dy": 0.0}, "threshold_shift_V": 1.353, "largest_force_left_eV_per_angstrom": 0.465, "dopants": {"Dy": {"effective_coordination_number": 4.62, "oxygen_bond_angstrom": 2.198, "share_of_its_oxygens_on_Si": 0.5, "share_of_its_oxygens_on_Hf": 0.56}, "Gd": {"effective_coordination_number": 5.26, "oxygen_bond_angstrom": 2.295, "share_of_its_oxygens_on_Si": 0.55, "share_of_its_oxygens_on_Hf": 0.55}}, "Si_O_Si_bridges": 40, "oxygens_on_one_Si": 16, "O_O_bonds": 0}, "structure_from_the_learned_potentials": {"cell_angstrom": [10.5, 10.5, 29.0], "elements": "O Si Si O Si Si O O O O O O O O Si Si O Si O O Si O Si O O O O O O O O O Si Si Si Si O Si O O O O O O O O O Si Si Si O O Si O Si Si Si O O Si O Si O O O O O O O O Si O O O O Hf O Hf Hf O O Hf O O Hf O O O O O O O O O Hf O O O O Hf Hf O Hf Hf Hf O O Hf O Hf O O Hf Hf Hf O Hf O Hf Hf O Hf O O O O O O O O O O O O Hf O O Hf O O Hf Hf O O Gd O Dy O O Dy O O O O O O Dy Gd Gd Gd O O O Dy", "tags": "00111101010010011110101010000111100000111001111110000100010111100000100121211221211121122222111212121221122221222221121211111112212111122221121211111111111111111111", "positions_angstrom": [[3.792, 8.636, 7.624], [7.759, 6.128, 5.891], [9.877, 1.258, 9.506], [7.046, 1.046, 12.969], [0.077, 8.782, 8.976], [3.304, 9.747, 11.632], [2.529, 9.743, 5.695], [3.986, 5.174, 9.798], [0.84, 8.974, 7.498], [9.666, 7.347, 9.016], [9.82, 1.981, 8.027], [0.315, 0.647, 6.007], [1.008, 8.496, 10.239], [5.934, 2.507, 5.601], [5.158, 8.145, 8.366], [5.816, 10.41, 16.557], [10.284, 1.284, 13.104], [3.163, 1.247, 9.076], [7.416, 0.144, 16.379], [5.305, 6.587, 7.983], [1.092, 7.416, 14.887], [7.894, 6.068, 7.502], [3.501, 3.112, 13.008], [7.062, 10.428, 5.555], [6.581, 3.228, 9.461], [6.581, 5.103, 5.443], [7.075, 1.338, 7.753], [5.059, 8.904, 5.318], [7.426, 7.683, 5.482], [5.195, 8.185, 9.953], [4.745, 10.163, 12.356], [6.062, 0.955, 10.464], [7.921, 3.582, 10.331], [0.003, 4.905, 6.03], [1.467, 10.311, 6.78], [2.9, 5.617, 5.824], [6.392, 8.9, 7.623], [5.436, 4.038, 5.908], [9.877, 0.755, 17.804], [3.551, 4.424, 11.986], [8.793, 2.166, 10.341], [0.161, 3.307, 5.877], [8.515, 2.015, 5.704], [7.633, 3.939, 11.856], [6.35, 6.7, 18.664], [0.659, 1.309, 10.543], [2.893, 2.765, 9.749], [1.077, 1.198, 12.157], [6.085, 1.714, 9.016], [7.073, 1.446, 6.135], [10.377, 5.223, 7.629], [4.625, 1.343, 8.332], [3.629, 8.592, 5.988], [8.738, 4.863, 9.672], [6.535, 8.962, 5.984], [9.963, 1.967, 6.407], [4.356, 5.309, 8.248], [1.4, 5.029, 10.605], [9.2, 5.596, 5.309], [2.756, 4.22, 10.526], [3.255, 0.045, 10.186], [5.725, 0.98, 12.088], [9.661, 10.15, 9.198], [1.372, 5.433, 5.356], [4.016, 4.548, 5.237], [2.956, 5.472, 7.45], [5.168, 4.098, 7.524], [2.117, 0.875, 7.854], [2.089, 2.438, 12.524], [3.246, 7.139, 5.417], [9.157, 5.873, 8.482], [1.991, 10.348, 12.409], [4.27, 7.412, 23.763], [2.762, 3.802, 17.949], [0.772, 10.226, 23.718], [6.128, 10.233, 19.711], [4.164, 6.248, 19.766], [0.772, 3.606, 22.228], [4.272, 8.858, 22.241], [3.506, 3.633, 14.513], [6.024, 5.021, 21.746], [2.48, 5.158, 19.511], [7.757, 4.27, 20.132], [2.453, 1.203, 18.406], [4.271, 3.606, 22.23], [5.368, 1.352, 17.192], [9.287, 4.924, 14.012], [6.024, 10.271, 21.756], [0.771, 4.972, 23.703], [7.769, 10.226, 23.717], [7.774, 4.973, 23.703], [2.522, 5.02, 21.747], [4.502, 0.983, 19.852], [9.602, 8.673, 17.93], [2.709, 10.174, 19.632], [7.769, 2.168, 23.759], [0.558, 6.324, 16.078], [7.769, 7.413, 23.761], [8.504, 2.812, 15.593], [6.021, 6.268, 23.333], [5.908, 5.018, 19.647], [4.27, 2.166, 23.761], [0.772, 8.86, 22.243], [9.398, 4.586, 15.989], [8.099, 6.565, 13.669], [2.522, 2.492, 21.946], [9.522, 7.745, 21.951], [7.772, 8.859, 22.242], [9.52, 10.272, 21.761], [4.213, 2.43, 18.496], [6.021, 7.745, 21.95], [2.521, 10.272, 21.758], [9.521, 6.267, 23.333], [9.52, 1.025, 23.342], [2.521, 6.268, 23.333], [0.777, 9.466, 20.02], [7.324, 6.965, 16.837], [0.772, 2.168, 23.758], [9.369, 10.067, 19.43], [6.021, 1.021, 23.34], [8.239, 8.002, 15.281], [9.539, 4.976, 19.468], [0.259, 7.371, 13.551], [5.239, 7.229, 16.382], [5.882, 3.654, 18.18], [4.948, 9.918, 15.351], [7.754, 8.997, 20.127], [9.52, 2.493, 21.947], [4.276, 10.224, 23.715], [4.352, 8.935, 20.072], [4.272, 4.972, 23.703], [2.6, 8.8, 18.14], [0.776, 3.805, 19.953], [7.677, 0.927, 19.325], [4.387, 7.596, 18.227], [9.522, 5.02, 21.745], [6.02, 2.493, 21.947], [7.77, 3.607, 22.228], [2.522, 7.746, 21.951], [4.176, 3.759, 20.121], [0.926, 7.646, 17.77], [2.521, 1.023, 23.341], [8.938, 5.998, 17.777], [0.772, 7.412, 23.762], [0.255, 6.822, 11.386], [6.042, 6.878, 13.257], [4.891, 6.677, 11.385], [8.678, 6.996, 11.93], [0.732, 3.662, 16.107], [0.76, 2.505, 17.922], [3.396, 8.138, 12.045], [9.335, 3.549, 18.068], [7.438, 5.478, 15.672], [2.661, 6.976, 14.765], [2.73, 6.36, 17.706], [5.684, 9.37, 17.872], [8.526, 2.573, 13.328], [7.602, 2.215, 17.491], [9.409, 9.821, 15.994], [4.551, 8.11, 14.359], [0.879, 8.748, 15.835], [4.751, 2.221, 12.521], [0.718, 6.342, 19.351], [2.508, 4.896, 15.908]]}, "structure_after_r2SCAN": {"cell_angstrom": [10.5, 10.5, 29.0], "elements": "O Si Si O Si Si O O O O O O O O Si Si O Si O O Si O Si O O O O O O O O O Si Si Si Si O Si O O O O O O O O O Si Si Si O O Si O Si Si Si O O Si O Si O O O O O O O O Si O O O O Hf O Hf Hf O O Hf O O Hf O O O O O O O O O Hf O O O O Hf Hf O Hf Hf Hf O O Hf O Hf O O Hf Hf Hf O Hf O Hf Hf O Hf O O O O O O O O O O O O Hf O O Hf O O Hf Hf O O Gd O Dy O O Dy O O O O O O Dy Gd Gd Gd O O O Dy", "tags": "00111101010010011110101010000111100000111001111110000100010111100000100121211221211121122222111212121221122221222221121211111112212111122221121211111111111111111111", "positions_angstrom": [[3.792, 8.636, 7.624], [7.759, 6.128, 5.891], [9.853, 1.223, 9.502], [7.012, 0.894, 12.847], [0.063, 8.779, 8.951], [3.3, 9.545, 11.448], [2.529, 9.743, 5.695], [3.983, 5.06, 9.789], [0.84, 8.974, 7.498], [9.676, 7.344, 8.978], [9.82, 1.981, 8.027], [0.315, 0.647, 6.007], [1.008, 8.518, 10.204], [5.934, 2.507, 5.601], [5.158, 8.145, 8.366], [6.211, 10.188, 16.064], [10.265, 0.759, 13.214], [3.164, 1.214, 9.048], [7.7, 0.219, 15.704], [5.305, 6.587, 7.983], [1.124, 7.419, 14.594], [7.894, 6.068, 7.502], [3.47, 2.819, 12.908], [7.062, 10.428, 5.555], [6.533, 3.167, 9.484], [6.581, 5.103, 5.443], [7.075, 1.338, 7.753], [5.059, 8.904, 5.318], [7.426, 7.683, 5.482], [5.267, 8.273, 9.931], [4.76, 9.912, 12.2], [6.139, 0.768, 10.357], [7.885, 3.576, 10.292], [0.003, 4.905, 6.03], [1.467, 10.311, 6.78], [2.9, 5.617, 5.824], [6.392, 8.9, 7.623], [5.436, 4.038, 5.908], [10.058, 0.587, 17.182], [3.382, 4.176, 11.965], [8.792, 2.167, 10.364], [0.161, 3.307, 5.877], [8.515, 2.015, 5.704], [7.561, 3.928, 11.815], [6.46, 6.483, 18.18], [0.559, 1.174, 10.644], [2.808, 2.678, 9.732], [1.052, 0.888, 12.207], [6.084, 1.654, 8.999], [7.073, 1.446, 6.135], [10.377, 5.223, 7.629], [4.625, 1.343, 8.332], [3.629, 8.592, 5.988], [8.706, 4.822, 9.624], [6.535, 8.962, 5.984], [9.963, 1.967, 6.407], [4.356, 5.309, 8.248], [1.36, 4.972, 10.484], [9.2, 5.596, 5.309], [2.694, 4.136, 10.472], [3.241, -0.023, 10.104], [5.706, 0.755, 11.945], [9.618, 10.135, 9.154], [1.372, 5.433, 5.356], [4.016, 4.548, 5.237], [2.956, 5.472, 7.45], [5.168, 4.098, 7.524], [2.117, 0.875, 7.854], [1.994, 2.138, 12.671], [3.246, 7.139, 5.417], [9.157, 5.873, 8.482], [2.039, 10.094, 12.346], [4.407, 7.161, 23.086], [2.894, 3.633, 17.355], [0.91, 9.976, 23.041], [6.281, 10.116, 19.017], [4.294, 5.952, 19.18], [0.909, 3.356, 21.551], [4.41, 8.607, 21.564], [3.712, 3.288, 14.409], [6.161, 4.771, 21.069], [2.569, 4.949, 18.902], [7.879, 3.918, 19.45], [2.61, 1.026, 17.763], [4.408, 3.355, 21.553], [5.706, 0.861, 17.125], [9.531, 5.115, 13.569], [6.161, 10.02, 21.079], [0.908, 4.721, 23.026], [7.907, 9.975, 23.04], [7.911, 4.722, 23.026], [2.659, 4.769, 21.07], [4.565, 0.793, 19.343], [9.562, 8.446, 17.303], [2.906, 10.023, 18.992], [7.906, 1.917, 23.082], [0.544, 6.317, 15.71], [7.906, 7.162, 23.085], [8.582, 2.906, 15.073], [6.158, 6.017, 22.656], [6.044, 4.745, 18.989], [4.407, 1.915, 23.084], [0.909, 8.609, 21.566], [9.542, 4.658, 15.499], [8.044, 6.55, 13.362], [2.66, 2.241, 21.269], [9.659, 7.494, 21.274], [7.909, 8.608, 21.565], [9.658, 10.021, 21.084], [4.324, 2.214, 17.913], [6.158, 7.494, 21.273], [2.658, 10.022, 21.082], [9.658, 6.016, 22.656], [9.657, 0.774, 22.665], [2.658, 6.017, 22.656], [0.926, 9.102, 19.222], [7.549, 7.06, 16.552], [0.909, 1.917, 23.081], [9.472, 9.863, 18.732], [6.158, 0.77, 22.663], [8.127, 8.083, 14.782], [9.69, 4.775, 18.913], [0.139, 7.782, 13.392], [5.298, 7.02, 15.925], [5.943, 3.434, 17.481], [5.129, 9.876, 14.983], [7.862, 8.819, 19.496], [9.658, 2.242, 21.27], [4.413, 9.973, 23.038], [4.573, 8.759, 19.394], [4.41, 4.721, 23.026], [2.884, 8.673, 17.549], [0.938, 3.564, 19.35], [7.902, 0.746, 18.809], [4.521, 7.35, 17.723], [9.66, 4.769, 21.069], [6.157, 2.242, 21.27], [7.907, 3.356, 21.552], [2.659, 7.495, 21.274], [4.332, 3.492, 19.487], [1.056, 7.664, 17.43], [2.659, 0.772, 22.664], [8.988, 5.869, 17.398], [0.909, 7.162, 23.085], [0.258, 6.792, 11.335], [6.014, 6.772, 12.976], [4.982, 6.617, 11.148], [8.634, 7.004, 11.611], [0.858, 3.634, 15.466], [0.924, 2.321, 17.175], [3.368, 7.927, 11.773], [9.595, 3.446, 17.445], [7.64, 5.586, 15.28], [2.607, 6.84, 14.252], [2.776, 6.256, 17.23], [6.364, 8.959, 17.22], [8.523, 2.373, 13.016], [7.827, 2.14, 17.002], [9.624, 9.752, 15.017], [4.578, 8.05, 14.054], [1.149, 8.732, 15.582], [4.652, 1.959, 12.231], [0.83, 6.129, 18.831], [2.617, 4.829, 15.418]]}, "notes_on_the_results": {"known_limit": "Where our DFT code holds a lanthanide's 4f shell in the core, it uses pslibrary's PAW files with an added f projector. That projector was set by agreement with VASP, so a repeat in VASP isn't wholly independent. "}, "run_times": ["melt and quench of 2 cells with the learned potential PET-MAD, 64 runs (164 atoms): 2,118 to 5,476 s each on 4 vCPUs (AMD EPYC, Intel Xeon).", "r²SCAN relaxation in VASP, 128 runs (164 atoms): 1,031 to 5,583 s each on 16 vCPUs (AMD EPYC, Intel Xeon).", "HSE06 single point in VASP, 4 runs (164 atoms): 1,487 to 2,239 s each on 16 vCPUs (AMD EPYC)."]}